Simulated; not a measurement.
{"formula": "Mg8Ag", "space_group": "I4/mmm", "property": "plasma frequency and Fermi velocity", "method": {"name": "r²SCAN", "program": "The DFT code and BoltzTraP2 26.3.1", "known_error": "In our tests on 28 metals, its plasma frequencies missed the measured ones by 13% in the median and were mostly too high, most of all in the magnets Fe and FeSn, at 1.7 and 2.6 times the measured."}, "notes": ["BoltzTraP2 interpolated the bands from 692 irreducible k-points. The sums over the Fermi surface are at 300 K, without spin–orbit coupling. The plasma frequency is Drude's, unscreened. All electrons are taken to have one mean free path λ, which isn't calculated. Correlations that make electrons heavier are left out."], "caution": "The crystal's structure or ground state is in some doubt; see the notes after the results.", "values": {"plasma_frequency_eV": 7.22, "rms_fermi_velocity_1e5_m_per_s": 10.8, "resistivity_times_mean_free_path_1e-16_ohm_m2": 10.7, "lowest_plasma_frequency_eV": 6.96, "highest_plasma_frequency_eV": 7.72, "resistivity_times_mean_free_path_along_best_axis_1e-16_ohm_m2": 9.52, "resistivity_times_mean_free_path_along_worst_axis_1e-16_ohm_m2": 11.3}, "structure": {"cell": {"a": 9.779, "c": 4.021}, "sites": [["Mg", "8h", 0.3403, 0.3403, 0], ["Mg", "8i", 0.3312, 0, 0], ["Ag", "2a", 0, 0, 0]], "relaxed_in": "r²SCAN", "starting_structure": "a calculated one from the Alexandria database"}, "ground_state": {"method": "r²SCAN", "program": "dft", "energy_above_hull_meV_per_atom": 45, "magnetic_order": "none"}, "notes_on_the_results": {"notes": ["The plasma frequency is 6.96 eV in the ab plane and 7.72 along c, with a root mean square of 7.22. On their own k-mesh, these sums have 0.36 states per eV and atom at the Fermi level.", "The resistivity times λ is 11.3 × 10⁻¹⁶ Ω m² in the ab plane and 9.52 along c, with a harmonic mean of 10.7.", "The remaining notes are on the crystal's structure and ground state.", "The crystal's relaxation moved far from the starting structure."]}, "run_times": {"this_property": ["r²SCAN single point with band energies (9 atoms, 320 k-points, bands at 48 k-points): 11 s on 4 vCPUs (AMD EPYC).", "r²SCAN single point with band energies, 6 runs (9 atoms, 320 k-points): from 9 s (bands at 282 k-points) to 16 s (bands at 320 k-points) on 16 vCPUs (AMD EPYC), summing to 70 s.", "BoltzTraP2, band interpolation and Boltzmann transport, 4 runs (9 atoms, 9 bands): from 16 s (282 irreducible k-points) to 30 s (48 irreducible k-points) on 4 vCPUs (Intel Xeon), summing to 91 s.", "Together these used 25 vCPU-minutes."]}}